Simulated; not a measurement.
{"formula": "YCo2SnC", "space_group": "Cmcm", "property": "optical response and colour of a metal", "method": {"name": "r²SCAN", "program": "dft", "known_error": "In our tests on 21 metals, its reflectance near 633 nm missed the measured one by 4 percentage points in the median, but by 19 to 28 in copper, TiN and AuAl₂, and in an earlier test by 38 in VN."}, "notes": ["The spectrum is that of independent particles, without local fields or spin–orbit coupling. The free electrons' damping isn't calculated, but taken as 0.1 eV. The transitions between bands are smeared by 0.1 eV, and their lifetimes, which would smooth peaks and dips, are left out.", "A reflectance is a flat surface's at normal incidence, and the colour is that of its mirror reflection in daylight. They and ε are means over polarisations. The film is free-standing and has that mean ε, and the sunlight is AM1.5G. The sphere is far smaller than the wavelength, and a value for a range is a mean over photon energy.", "The lowest plasmon is taken as the first energy at which ε₁ rises through zero with an ε₂ under 2, or under 5 if that zero is sharp. The strongest peak of energy loss can lie far higher. Over 8 eV ε₁ often grazes zero, so the plasmon can be many eV wide, and another zero could have counted. Its energy hasn't been tested against measurement.", "The remaining notes are on the crystal's structure and ground state.", "r²SCAN puts the magnetic metals Cr, Fe and Co too low in energy beside many of their compounds, so one that has been made can seem unstable, most of all where that element is among its competing phases."], "values": {"unscreened_plasma_energy_of_free_electrons_eV": 3.02, "least_unscreened_plasma_energy_over_polarisations_eV": 2.64, "polarisation_of_plasmon_and_onset": "along b", "lowest_plasmon_eV": 16.34, "interband_onset_eV": null, "reflectance_percent": {"450 nm": 45, "550 nm": 49, "633 nm": 50, "650 nm": 52}, "permittivity_at_633_nm": {"ε1": 0.98, "ε2": 19}, "interband_ε2": {"0.5 eV": 19, "0.75 eV": 22, "1 eV": 30, "1.25 eV": 27, "1.5 eV": 22, "2 eV": 19, "3 eV": 12, "5 eV": 8.4}, "colour_CIELAB": {"L*": 76, "a*": 0, "b*": 3, "C*": 3}, "sunlight_absorbed_by_an_opaque_piece_percent": 49, "daylight_through_a_10_nm_film_percent": 26, "width_of_hyperbolic_range_eV": 0.0, "absorption_of_a_small_sphere_in_water_um2_per_um3": {"400 to 700 nm": 15, "700 to 1350 nm": 4.9}, "mean_interband_ε2_from_800_to_2500_nm": 25}, "structure": {"cell": {"a": 3.892, "b": 11.185, "c": 7}, "sites": [["Y", "4c", 0, 0.4537, 0.25], ["Co", "8f", 0, 0.149, 0.0573], ["Sn", "4c", 0, 0.7315, 0.25], ["C", "4a", 0, 0, 0]], "relaxed_in": "r²SCAN", "starting_structure": "a calculated one, made by putting other elements into a structure from the Materials Project or the Crystallography Open Database and relaxing it with the learned potential PET-OMat"}, "ground_state": {"method": "r²SCAN", "program": "dft", "energy_above_hull_meV_per_atom": 91, "magnetic_order": "none"}, "notes_on_the_results": {"notes": ["The free electrons' plasma energy is 3.02 eV (2.6 along a, 3.3 along b and 3.1 along c). The plasmon is given for light polarised along b, where the crystal conducts best. That polarisation's ε₁ first rises through zero at 0.57 eV, but with an ε₂ of 30 that is too damped to count as a plasmon. The lowest zero that is sharp, or has little loss, is the plasmon at 16.34 eV.", "Up to 8 eV, the mean ε₂ of the transitions between bands has a local peak of 31 at 1.0 eV. For light polarised along b, the ε₂ of the transitions between bands is already over 1 at 0.3 eV, the lowest energy that is looked at, so no onset is given. A clear window, in which it stays under 1 just above the plasmon, is looked for only where the plasmon lies under 5 eV.", "At 633 nm, by axis, ε is 4.0 + 13i along a, −4.0 + 29i along b and 2.9 + 17i along c. Depending on the polarisation, it reflects 41% along a, 62% along b and 48% along c, a contrast of 20 points by the unrounded values.", "The absorption of a small sphere of it in water has no strong, clear peak between 0.5 and 5 eV, but rises to 53 μm² per μm³ by 5 eV. The sphere's plasmon needs ε₁ near −3.5 and a small ε₂.", "From 1.78 eV to 5.72 eV, ε₁ is negative for one polarisation and positive for another, and that is the widest of several such stretches. But to count as hyperbolic it has to be larger in size than ε₂ in both, and no such range is 0.05 eV wide. Within that stretch it comes nearest at 2.61 eV, where ε is 3.0 + 12i along a, −7.5 + 16i along b and 4.6 + 10i along c."]}, "run_times": {"this_property": ["r²SCAN single point with independent-particle optics (10 atoms, 384 k-points, 141 bands, k·p interpolation between the k-points): 3.2 min on 4 vCPUs (Intel Xeon)."]}}